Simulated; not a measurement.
{"formula": "KSrP", "space_group": "Pnma", "property": "spin–orbit splittings at the band edges", "method": {"name": "r²SCAN with spin–orbit coupling", "program": "dft", "known_error": "In our tests on 11 semiconductors with no atom heavier than tellurium, r²SCAN's split-off energies were typically 5% under the measured ones (in Carrier and Wei, arXiv:cond-mat/0403409), while its gaps are usually too narrow, and its spin splittings have had only one test against measurement (Sakano et al., arXiv:1205.3005)."}, "notes": ["The bands, and so the gap, were made self-consistent with spin–orbit coupling, with no atom moved.", "The crystal has an inversion, which with time reversal keeps every level twofold, so no band's spins are split.", "The remaining notes are on the crystal's structure and ground state.", "The gap in r²SCAN+rVV10 is typically 20 to 30% too narrow, by our tests."], "structure": {"cell": {"a": 8.366, "b": 5.084, "c": 8.844}, "sites": [["K", "4c", 0.0144, 0.25, 0.1736], ["Sr", "4c", 0.1537, 0.25, 0.5862], ["P", "4c", 0.2887, 0.25, 0.9038]], "relaxed_in": "r²SCAN+rVV10", "starting_structure": "a calculated one from the Open Quantum Materials Database"}, "values": {"r²SCAN_gap_without_the_coupling_eV": 2.05, "r²SCAN_gap_with_the_coupling_eV": 2.05, "valence_top_at": "Γ", "conduction_bottom_at": "Γ", "valence_spin_splitting_meV": 0, "valence_spin_splitting_coefficient_α_eV_Å": 0, "conduction_spin_splitting_meV": 0, "conduction_spin_splitting_coefficient_α_eV_Å": 0}, "ground_state": {"method": "r²SCAN+rVV10", "program": "dft", "energy_above_hull_meV_per_atom": 0, "magnetic_order": "none"}, "notes_on_the_results": {"notes": ["Without the coupling, neither edge is a threefold level that lies clear of the other bands, so no split-off energy is given."]}, "run_times": {"this_property": ["r²SCAN single point, 2 runs (12 atoms): 10 s (24 k-points) and 24 s (108 k-points) on 4 vCPUs (Intel Xeon).", "r²SCAN single point with band energies (12 atoms, 24 k-points, bands at 54 k-points): 8 s on 16 vCPUs (Intel Xeon).", "r²SCAN single point with band energies (12 atoms, 24 k-points, bands at 9 k-points): 13 s on 4 vCPUs (Intel Xeon).", "r²SCAN+SOC single point with band energies (12 atoms, 24 k-points, with a search for the band edges over many further k-points): 14 s on 16 vCPUs (Intel Xeon).", "Together these used 9.0 vCPU-minutes."]}}